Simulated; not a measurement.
{"formula": "CaGe2O5", "space_group": "C2/c", "property": "point defect", "of": {"defect": "Li on Ca's site"}, "method": {"name": "DD-RSH-CAM supercell at one k-point, with the atoms held where r²SCAN left them after a search in PBEsol, and corrected for its size", "program": "VASP 6.6.1, with our DFT code for the band gap and the permittivities, and pydefect 0.10.1 for the correction", "known_error": "Four deep acceptors' levels were 0.4 to 1.2 eV deeper than measured."}, "notes": ["Charges from +3 to −1 were calculated, in a supercell of 80 atoms whose images lie 9.8 Å apart. There, at one mean-value k-point, away from Γ, VASP relaxed 16 defect structures with PBEsol, and then, with r²SCAN, the best at each charge that the defect held. A relaxation stops, often at its first step in the second functional, once it is predicted to gain under 4 meV more in the first or 8 meV in the second, and that gain is counted. One that runs out of steps may have up to 50 meV left. The size correction (after Kumagai and Oba) uses a static permittivity of 10.7 to 12.2 by axis.", "VASP then ran DD-RSH-CAM on four of the defect's structures and on the perfect cell, with the atoms held. Those are the states that were stable in r²SCAN or might become so, and the hybrid hasn't tested any other charge. The valence-band top is the perfect cell's highest level, moved by r²SCAN's step from its k-point to the true top, and the gap of 6.4 eV is DD-RSH-CAM's by our DFT code. DD-RSH-CAM's share of exact exchange falls from 100% at short range to 28% at long range, which is the inverse of the crystal's electronic permittivity, and is half way between at 0.3 Å.", "This Li has no valence electron left to give once the defect's charge is −1, so at +1 the further holes are on the host's atoms. Only the nearest neighbours are listed, so longer bonds may be left out.", "The remaining notes are on the crystal's structure and ground state.", "A measured crystal that otherwise matches it is reported with a distortion to a lower symmetry, which the calculated one lacks.", "The gap in r²SCAN is typically 20 to 30% too narrow, by our tests."], "caution": "Some of these results are doubtful; see the notes after them.", "values": {"host_band_gap_eV": 6.37, "stable_charges": [1, 0, -1], "further_charges_may_be_stable": true, "transition_levels": [{"charges": "+1/0", "above_valence_band_eV": 0.99, "below_conduction_band_eV": 5.38}, {"charges": "0/-1", "above_valence_band_eV": 2.48, "below_conduction_band_eV": 3.88}]}, "structure": {"cell": {"a": 6.558, "b": 8.786, "c": 6.887, "beta": 113.21}, "sites": [["Ca", "4e", 0, 0.3291, 0.25], ["Ge", "4a", 0, 0, 0], ["Ge", "4e", 0, 0.685, 0.25], ["O", "4e", 0, 0.0689, 0.25], ["O", "8f", 0.1055, 0.202, 0.6017], ["O", "8f", 0.1934, 0.44, 0.9267]], "relaxed_in": "r²SCAN", "starting_structure": "a calculated one from the Materials Project"}, "ground_state": {"method": "r²SCAN", "program": "our DFT code", "energy_above_hull_meV_per_atom": 0, "magnetic_order": "none"}, "notes_on_the_results": {"notes": ["As the Fermi level rises through the gap, the defect's charge goes from +1 to 0, then −1. (+1/0) lies 0.99 eV above the valence-band top and 5.38 eV below the conduction-band bottom. (0/−1) lies 2.48 eV above the valence-band top and 3.88 eV below the conduction-band bottom.", "Counting from the valence-band top, the study from r²SCAN's energies, in HSE06's gap of 4.6 eV, has (0/−1) at 1.39 eV. That puts (0/−1) 3.23 eV below HSE06's conduction-band bottom. That study's energy at a charge of 0 isn't plain r²SCAN's, whose self-interaction tends to spread a carrier. The trapped hole's energy is taken from its orbital, as calculated in the same structure without that carrier.", "At a charge of −1, it has 4 O at 2.00 to 2.33 Å, where Ca had 7 O at 2.29 to 2.50 Å (of which 3 O are now 2.72 to 3.22 Å away), and lies 0.6 Å off the site. At a charge of 0, with one unpaired electron and 83% of the atoms' spin on one O, it has 4 O at 2.01 to 2.21 Å, where Ca had 7 O at 2.29 to 2.50 Å (of which 3 O are now 2.70 to 3.10 Å away), and lies 0.5 Å off the site. At a charge of +1, it has 4 O at 2.02 to 2.13 Å, where Ca had 7 O at 2.29 to 2.50 Å (of which 3 O are now 2.79 to 3.05 Å away), and lies 0.5 Å off the site, and one O atom has moved 1.3 Å off its site, and two O have formed a bond of 1.50 Å.", "At a charge of +1, DD-RSH-CAM leaves a force of 1.8 eV/Å, net of any in the perfect cell, on an atom, so that state might gain up to some tenths of an eV by relaxing. With self-interaction taken out, the study in r²SCAN traps a hole 1.39 eV from the valence-band top, at a charge of 0. Methods can differ by half an eV or more on such a carrier, even on one structure.", "No starting structure put a second hole into the first one's distortion, so a state with two may lie lower than any here, which would deepen its level or add one.", "In the study in r²SCAN, the last hole at a charge of +1 is bound hardly more deeply, if at all, than one that traps itself in the perfect crystal, which gains 0.87 eV with its self-interaction avoided. So it may belong or pass to the host, and that charge may not be stable. In our tests on nine oxides of Zn, Cd or main-group metals, DD-RSH-CAM's gap was always wider than the measured one, by 0.7 eV on average. So this gap may be too wide, and levels may lie nearer one edge or both than is given.", "Another form of this crystal is 2 meV per atom lower, so this one may be unstable to a distortion that this supercell can't hold."]}, "run_times": {"this_property": ["Our DFT code, r²SCAN DFPT permittivity and Born charges with their ground state (16 atoms, 48 k-points, further k-points of its own for the field's response): 16 s on 16 vCPUs (AMD EPYC).", "Our DFT code, RPA@r²SCAN dielectric matrix at one q-point with its ground state (16 atoms, 3 k-points, 761 empty bands, 150 eV screening cutoff): 12 s on 16 vCPUs (Intel Xeon).", "Our DFT code, DD-RSH-CAM single point (16 atoms, 30 k-points): 35 s on 16 vCPUs (Intel Xeon).", "Our DFT code, DD-RSH-CAM's screened stand-in single point with band energies (16 atoms, 30 k-points, bands at 1 k-point): 47 s on 16 vCPUs (Intel Xeon).", "Our DFT code, r²SCAN single point (16 atoms, 48 k-points): 11 s on 4 vCPUs (Intel Xeon).", "Our DFT code, HSE06 single point with band energies (16 atoms, 30 k-points, bands at 1 k-point): 35 s on 16 vCPUs (Intel Xeon).", "Our DFT code, r²SCAN single point with band energies (16 atoms, 135 k-points, bands at 4 k-points): 22 s on 4 vCPUs (Intel Xeon).", "Our DFT code, r²SCAN DFPT Γ-point phonons, permittivity and Born charges with their ground state (16 atoms, 48 k-points, further k-points of its own for the field's response): 35 s on 16 vCPUs (AMD EPYC).", "pydefect, finite-size charge corrections, 29 runs: 2 to 4 s each on 4 vCPUs, summing to 81 s.", "Its runs, timed or not, include those on the perfect crystal, and the semilocal search for the defect's structures."]}}